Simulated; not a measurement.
{"material": "amorphous SiO₂/largely crystalline HfO₂ with an oxide layer of 50% In and 50% Li, at 3.6×10¹⁴ cations/cm²", "family": "thinner and thicker dipole layers between amorphous silica and largely crystalline hafnia", "design": {"dopant": "Li", "codopant": "In", "share": 50, "cations": 4}, "added_cations_1e14_per_cm2": {"In": 1.81, "Li": 1.81}, "method": "Learned potentials made this structure. NEP89 quenched the two films, and PET-MAD relaxed them, and then, with every mass set to 25 u, melted the middle of the stack at 5000 K, held it at 3200 K for 4.5 ps, cooled it to 1400 K in 9 ps and then to 100 K, and relaxed it. r²SCAN at 500 eV (PAW, Γ point, dipole correction) then relaxed it for up to 12 steps, towards 0.12 eV/Å. Atoms tagged 0 stayed where the potentials put them, and those tagged 2 moved as one body. The undoped stacks' and crystalline oxides' values were calculated beforehand in the DFT code, with the same PAW files. A threshold shift is the vacuum step of a blank, which is the same stack with a layer of HfO₂, less this stack's. The blank's layer has as many cations as this one. What HSE06 adds to the blank is taken from a blank with eight. No cell was tested for whether bonds still join the silica to the hafnia.", "check_against_measurements": "At this dose the method failed its check. With La, Al and Y, mean shifts from the blank were 0.165 V off, where predicting no shift gives 0.166, though the three came out in the measured order. From the stack with no layer, which wasn't the check's zero, they were 0.05 V off. The measured values were interpolated or scaled from other doses, and the other elements and quantities are unchecked at this one. No measured shift was compared for In. No measured shift was compared for Li.", "limits": "There is no silicon channel, gate metal or fixed charge, and the layer was put at the interface by hand. The potentials have no explicit long-range electrostatics. PET-MAD's energies favour large dipoles more than r²SCAN's do, so it probably exaggerates differences between layers. The slab's free faces can set its gap. The melt's height is fixed by an assumed volume for each oxide, which the added thickness mostly repeats.", "note": "This is one small glass. Its step scatters from glass to glass by 0.6 to 1.2 V, depending on the layer, so only the mean of many is a prediction. A state's shares are as the DFT code divides it among the atoms, and another division would give other shares.", "zero_of_the_shifts": "The blank only adds HfO₂ to HfO₂, which should shift nothing, yet its vacuum step lies 0.21 ± 0.05 V from that of the stack with no layer, for an unknown cause. So the zero of these shifts is unsure by about that much, and those from the blank were mostly more negative than the measured ones.", "threshold_shift_of_all_cells_V": {"mean": -0.477, "standard_error": 0.083, "cells": 128, "mean_from_the_stack_with_no_layer": -0.264}, "r2SCAN": {"vacuum_step_hafnia_less_silica_eV": -0.757, "slab_gap_eV": 4.032, "highest_filled_state_shares": {"O": 0.95, "Si": 0.0, "Hf": 0.04, "Li": 0.0, "In": 0.01}, "lowest_empty_state_shares": {"O": 0.44, "Si": 0.02, "Hf": 0.46, "Li": 0.0, "In": 0.08}, "threshold_shift_V": -0.05, "largest_force_left_eV_per_angstrom": 0.105, "dopants": {"In": {"effective_coordination_number": 4.07, "oxygen_bond_angstrom": 2.047, "share_of_its_oxygens_on_Si": 0.43, "share_of_its_oxygens_on_Hf": 0.71}, "Li": {"effective_coordination_number": 2.99, "oxygen_bond_angstrom": 1.921, "share_of_its_oxygens_on_Si": 1.0, "share_of_its_oxygens_on_Hf": 0.17}}, "Si_O_Si_bridges": 44, "oxygens_on_one_Si": 8, "O_O_bonds": 0}, "HSE06_on_that_structure": {"vacuum_step_hafnia_less_silica_eV": -0.875, "slab_gap_eV": 5.091}, "structure_from_the_learned_potentials": {"cell_angstrom": [10.5, 10.5, 27.0], "elements": "O Si Si O O Si Si O O Si O O Si O O O O O Si O O O O O O O O O Si O O Si O O O Si Si O O O Si O O O Si O O Si O O Si Si Si O Si O O O O Si O O Si Si Si O Si Si O O O O Hf Hf O Hf Hf O O O Hf Hf O O O O O O O O O O Hf O O O Hf Hf Hf O O O O O O Hf O Hf O O O O O O O O O Hf Hf Hf O O O Hf O O O Hf O O Hf Hf Hf O O Hf O O Hf O O Hf O Hf O Li In O In Li O O", "tags": "10001011111010010011000010101010111011110000100001011100011010100010011012111211221212221212222112122111222112121122222121111112121121222211112211111111", "positions_angstrom": [[10.472, 10.445, 10.041], [2.773, 7.508, 6.018], [5.548, 6.995, 6.822], [3.584, 1.217, 7.763], [2.565, 1.701, 10.351], [3.217, 6.475, 8.528], [10.366, 4.909, 10.498], [3.267, 3.883, 11.599], [3.782, 9.94, 9.872], [3.574, 8.506, 10.72], [7.654, 2.616, 9.14], [2.497, 7.604, 7.617], [1.968, 2.909, 11.337], [8.548, 8.969, 5.86], [0.393, 4.509, 6.596], [10.135, 8.448, 11.735], [6.854, 7.806, 7.334], [10.115, 5.268, 8.959], [3.71, 1.059, 9.39], [2.219, 8.494, 11.657], [9.142, 8.653, 8.43], [6.147, 5.694, 6.06], [2.276, 0.732, 5.63], [8.913, 0.657, 7.397], [0.795, 3.612, 10.451], [10.33, 0.14, 5.252], [1.279, 2.588, 12.721], [8.212, 4.478, 7.304], [10.255, 10.142, 11.665], [4.796, 1.503, 5.48], [8.902, 4.894, 11.181], [2.027, 4.667, 6.55], [3.207, 7.058, 10.014], [8.848, 0.307, 12.011], [5.052, 2.003, 9.777], [0.05, 9.358, 8.85], [6.121, 3.211, 9.327], [0.856, 0.067, 12.679], [6.292, 8.192, 13.838], [7.001, 6.348, 11.969], [6.69, 4.342, 6.761], [7.545, 0.778, 5.136], [4.416, 7.71, 5.866], [2.776, 3.269, 6.14], [7.404, 10.453, 11.37], [5.593, 3.934, 7.903], [2.401, 5.958, 5.582], [9.656, 5.201, 7.412], [9.346, 6.672, 6.801], [6.39, 0.793, 12.27], [8.824, 0.057, 5.865], [4.002, 4.213, 13.042], [0.928, 7.693, 11.039], [0.824, 8.076, 9.481], [1.202, 10.078, 5.958], [2.55, 5.073, 8.038], [4.798, 6.534, 8.182], [0.695, 6.118, 11.249], [4.541, 5.725, 13.167], [6.364, 1.635, 5.893], [6.308, 4.222, 10.583], [6.475, 1.238, 7.476], [7.371, 4.719, 11.768], [3.366, 1.736, 6.247], [7.773, 1.135, 8.459], [0.888, 9.844, 7.548], [6.244, 7.779, 12.298], [8.456, 7.984, 7.126], [6.737, 3.186, 5.648], [4.858, 8.184, 11.59], [7.499, 0.154, 9.725], [1.851, 8.677, 5.364], [3.67, 0.72, 16.578], [4.506, 2.248, 21.438], [7.07, 3.217, 15.874], [7.997, 4.033, 17.418], [0.967, 9.009, 17.647], [2.755, 1.099, 21.862], [2.949, 4.299, 14.3], [5.267, 0.798, 15.038], [2.752, 10.165, 20.334], [6.258, 10.163, 20.333], [10.183, 7.366, 17.727], [4.505, 3.5, 19.856], [4.697, 9.234, 16.413], [6.258, 8.791, 21.803], [9.756, 8.79, 21.814], [8.016, 8.752, 19.851], [7.284, 8.802, 11.495], [2.753, 6.352, 21.863], [6.475, 0.171, 18.154], [4.506, 0.776, 20.047], [9.753, 4.91, 20.339], [8.005, 6.028, 20.043], [6.256, 1.098, 21.861], [2.924, 9.813, 18.155], [8.033, 7.471, 17.824], [4.505, 7.498, 21.435], [0.577, 2.745, 17.911], [0.997, 8.752, 19.851], [8.008, 3.502, 19.854], [9.77, 10.086, 18.222], [6.109, 7.388, 18.231], [0.831, 9.358, 15.802], [1.004, 0.779, 20.046], [2.752, 4.911, 20.341], [4.504, 6.025, 20.048], [8.166, 0.413, 17.265], [6.26, 4.553, 18.282], [6.257, 3.54, 21.809], [7.78, 8.92, 16.508], [8.007, 0.779, 20.043], [1.463, 6.265, 15.398], [8.106, 5.859, 16.741], [1.004, 3.501, 19.859], [2.751, 8.791, 21.803], [6.255, 6.35, 21.861], [8.007, 2.246, 21.436], [6.255, 4.912, 20.338], [6.63, 2.207, 14.248], [4.506, 8.75, 19.851], [2.513, 4.665, 18.214], [2.31, 7.34, 17.78], [4.408, 4.294, 17.606], [7.418, 3.711, 12.991], [2.627, 0.913, 14.896], [9.163, 2.198, 17.543], [8.007, 7.498, 21.434], [4.314, 6.057, 16.528], [9.751, 3.538, 21.812], [6.298, 9.587, 15.228], [3.343, 6.379, 14.776], [1.002, 7.499, 21.435], [3.303, 8.214, 14.227], [9.752, 6.346, 21.863], [9.755, 10.16, 20.336], [9.755, 1.095, 21.864], [1.003, 6.027, 20.047], [4.264, 7.983, 17.876], [4.94, 2.939, 13.321], [1.87, 1.456, 17.358], [0.976, 5.852, 17.219], [2.755, 3.541, 21.814], [1.004, 2.245, 21.441], [9.939, 4.651, 18.236], [8.579, 7.406, 11.28], [1.885, 9.606, 14.097], [4.267, 2.594, 16.796], [1.678, 2.724, 14.697], [5.046, 1.93, 11.772], [7.751, 0.617, 15.233], [0.754, 3.763, 16.219]]}, "structure_after_r2SCAN": {"cell_angstrom": [10.5, 10.5, 27.0], "elements": "O Si Si O O Si Si O O Si O O Si O O O O O Si O O O O O O O O O Si O O Si O O O Si Si O O O Si O O O Si O O Si O O Si Si Si O Si O O O O Si O O Si Si Si O Si Si O O O O Hf Hf O Hf Hf O O O Hf Hf O O O O O O O O O O Hf O O O Hf Hf Hf O O O O O O Hf O Hf O O O O O O O O O Hf Hf Hf O O O Hf O O O Hf O O Hf Hf Hf O O Hf O O Hf O O Hf O Hf O Li In O In Li O O", "tags": "10001011111010010011000010101010111011110000100001011100011010100010011012111211221212221212222112122111222112121122222121111112121121222211112211111111", "positions_angstrom": [[10.432, 10.492, 9.978], [2.773, 7.508, 6.018], [5.548, 6.995, 6.822], [3.584, 1.217, 7.763], [2.582, 1.778, 10.364], [3.217, 6.475, 8.528], [10.378, 4.958, 10.497], [3.196, 4.046, 11.521], [3.742, 9.987, 9.856], [3.588, 8.536, 10.68], [7.658, 2.616, 9.136], [2.497, 7.604, 7.617], [1.955, 2.988, 11.339], [8.548, 8.969, 5.86], [0.393, 4.509, 6.596], [10.196, 8.533, 11.764], [6.854, 7.806, 7.334], [10.115, 5.268, 8.959], [3.7, 1.103, 9.394], [2.269, 8.499, 11.658], [9.142, 8.653, 8.43], [6.147, 5.694, 6.06], [2.276, 0.732, 5.63], [8.913, 0.657, 7.397], [0.743, 3.62, 10.455], [10.33, 0.14, 5.252], [1.313, 2.724, 12.754], [8.212, 4.478, 7.304], [10.286, 10.226, 11.606], [4.796, 1.503, 5.48], [8.916, 5.029, 11.167], [2.027, 4.667, 6.55], [3.214, 7.074, 10.004], [8.877, 0.365, 11.992], [5.058, 2.024, 9.786], [0.05, 9.358, 8.85], [6.127, 3.219, 9.324], [0.997, 0.209, 12.449], [6.247, 8.231, 13.796], [6.994, 6.377, 11.979], [6.69, 4.342, 6.761], [7.545, 0.778, 5.136], [4.416, 7.71, 5.866], [2.776, 3.269, 6.14], [7.436, 10.447, 11.368], [5.593, 3.934, 7.903], [2.401, 5.958, 5.582], [9.656, 5.201, 7.412], [9.346, 6.672, 6.801], [6.371, 0.736, 12.262], [8.824, 0.057, 5.865], [3.988, 4.382, 12.928], [0.954, 7.74, 11.057], [0.844, 8.11, 9.5], [1.202, 10.078, 5.958], [2.55, 5.073, 8.038], [4.798, 6.534, 8.182], [0.714, 6.162, 11.25], [4.487, 5.921, 12.982], [6.364, 1.635, 5.893], [6.337, 4.29, 10.522], [6.475, 1.238, 7.476], [7.387, 4.79, 11.7], [3.366, 1.736, 6.247], [7.773, 1.135, 8.459], [0.888, 9.844, 7.548], [6.249, 7.815, 12.258], [8.456, 7.984, 7.126], [6.737, 3.186, 5.648], [4.94, 8.272, 11.448], [7.494, 0.155, 9.723], [1.851, 8.677, 5.364], [3.736, 1.007, 16.456], [4.395, 2.605, 21.224], [7.059, 3.413, 15.782], [7.924, 4.336, 17.291], [0.857, 9.304, 17.441], [2.644, 1.457, 21.649], [3.036, 4.467, 14.273], [5.251, 1.032, 14.905], [2.642, 10.523, 20.121], [6.147, 10.521, 20.12], [10.084, 7.666, 17.487], [4.395, 3.858, 19.643], [4.689, 9.506, 16.281], [6.147, 9.148, 21.59], [9.645, 9.147, 21.601], [7.906, 9.11, 19.638], [7.376, 8.803, 11.528], [2.643, 6.709, 21.65], [6.323, 0.581, 17.928], [4.395, 1.134, 19.834], [9.642, 5.268, 20.126], [7.894, 6.386, 19.83], [6.146, 1.456, 21.648], [2.806, 10.159, 17.939], [7.934, 7.758, 17.662], [4.394, 7.856, 21.221], [0.515, 3.095, 17.73], [0.887, 9.11, 19.638], [7.897, 3.86, 19.641], [9.67, 10.403, 18.011], [6.022, 7.672, 18.108], [0.712, 9.632, 15.591], [0.894, 1.137, 19.832], [2.641, 5.269, 20.128], [4.393, 6.383, 19.835], [8.056, 0.75, 17.077], [6.16, 4.867, 18.085], [6.146, 3.898, 21.596], [7.65, 9.224, 16.381], [7.897, 1.137, 19.829], [1.46, 6.561, 15.151], [7.99, 6.151, 16.572], [0.894, 3.859, 19.645], [2.64, 9.149, 21.589], [6.144, 6.708, 21.648], [7.897, 2.604, 21.223], [6.144, 5.27, 20.125], [6.637, 2.406, 14.175], [4.396, 9.108, 19.638], [2.394, 4.968, 17.993], [2.211, 7.645, 17.58], [4.312, 4.583, 17.434], [7.504, 3.77, 12.902], [2.688, 1.101, 14.776], [9.115, 2.501, 17.404], [7.896, 7.856, 21.221], [4.266, 6.372, 16.383], [9.64, 3.896, 21.599], [6.241, 9.795, 15.022], [3.356, 6.626, 14.605], [0.891, 7.857, 21.222], [3.401, 8.489, 14.13], [9.641, 6.704, 21.65], [9.645, 10.518, 20.123], [9.644, 1.453, 21.65], [0.892, 6.384, 19.834], [4.182, 8.259, 17.7], [4.984, 3.139, 13.139], [1.883, 1.919, 17.078], [0.887, 6.164, 16.964], [2.644, 3.898, 21.6], [0.894, 2.603, 21.227], [9.854, 4.99, 18.038], [8.688, 7.374, 11.619], [1.916, 9.824, 13.997], [4.306, 2.91, 16.581], [1.714, 2.934, 14.73], [4.975, 1.833, 11.812], [7.743, 0.832, 15.039], [0.618, 4.123, 16.028]]}, "run_times": ["melt and quench of 2 cells with the learned potential PET-MAD, 64 runs (152 atoms): 3,425 to 6,943 s each on 4 vCPUs (AMD EPYC, Intel Xeon).", "r²SCAN relaxation, 128 runs (152 atoms): 103 to 882 s each on 16 vCPUs (AMD EPYC, Intel Xeon).", "HSE06 single point, 4 runs (152 atoms): 341 to 690 s each on 16 vCPUs (AMD EPYC, Intel Xeon)."]}